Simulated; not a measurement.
{"formula": "Sc3CuIn3Si2", "space_group": "P-62m", "property": "electric field gradients and quadrupole couplings", "method": {"name": "r²SCAN", "program": "dft", "known_error": "In our tests on 74 crystals, 83 quadrupole couplings of various elements lay typically 10% from the measured ones, and within 25% four times in five, though small ones can be far off."}, "notes": ["The gradients are for atoms at rest. Vzz is the tensor's principal value of largest size. A coupling is the size of eQVzz/h, for the isotope's tabulated quadrupole moment Q (Stone, IAEA, INDC(NDS)-0833, 2021).", "Spin–orbit coupling is left out, which can move the gradients at and beside In. In our tests it moved some heavy elements' by next to nothing, and Bi's in Bi₂Se₃ by over half."], "caution": "Some of these results are doubtful; see the notes after them.", "structure": {"cell": {"a": 7.065, "c": 3.989}, "sites": [["Sc", "3f", 0.4045, 0, 0], ["Cu", "1a", 0, 0, 0], ["In", "3g", 0.7485, 0, 0.5], ["Si", "2d", "1/3", "2/3", 0.5]], "relaxed_in": "r²SCAN", "starting_structure": "a calculated one from the Alexandria database"}, "values": {"sites": {"Sc": {"Vzz_1e21_V_per_m2": 1.06, "asymmetry": 0.62, "isotope": "45Sc", "quadrupole_coupling_size_MHz": 5.65, "highest_NQR_line_MHz": 1.16}, "Cu": {"Vzz_1e21_V_per_m2": -1.67, "asymmetry": 0.0, "Vzz_axis": "along c", "isotope": "63Cu", "quadrupole_coupling_size_MHz": 8.88, "highest_NQR_line_MHz": 4.44}, "In": {"Vzz_1e21_V_per_m2": -5.02, "asymmetry": 0.26, "isotope": "115In", "quadrupole_coupling_size_MHz": 93.7, "highest_NQR_line_MHz": 15.5}, "Si": {"Vzz_1e21_V_per_m2": -3.04, "asymmetry": 0.0}}}, "ground_state": {"method": "r²SCAN", "program": "dft", "energy_above_hull_meV_per_atom": 138, "magnetic_order": "none"}, "notes_on_the_results": {"notes": ["By Löwdin's projections, Cu's d orbitals hold 9.73 electrons, and dxy + dx²−y² − (dxz + dyz)/2 − dz² is −0.01, with z along the axis of Vzz. These counts move charge from anions to cations, so they compare only between sites with like neighbours, and to about 0.03 electron. A positive imbalance makes Vzz more positive, but uneven p orbitals, which aren't counted, often outweigh it.", "At Sc, In and Si, a coarser mesh of k-points may change the gradient by up to a quarter, or by 0.04 × 10²¹ V/m² where it is small."]}, "run_times": {"this_property": ["r²SCAN single point with electric field gradients (9 atoms, 3,024 k-points): 22 s on 16 vCPUs (Intel Xeon).", "r²SCAN single point with electric field gradients (9 atoms, 1,296 k-points): 20 s on 4 vCPUs (AMD EPYC).", "r²SCAN single point (9 atoms, 637 k-points): 14 s on 4 vCPUs (AMD EPYC).", "Together these used 8.1 vCPU-minutes."]}}